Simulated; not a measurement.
{"formula": "Cs2KMo3F12", "space_group": "R-3m", "property": "Bader charges", "method": {"name": "r²SCAN+U (U = 2.7 eV on Mo), with Bader's analysis of the density", "program": "our DFT code", "known_error": "In our tests on over 100 crystals, our DFT code's and VASP's mean charges of an element differed by 0.01 e in the median, and by about 0.3 e at most, in perchlorates, where our DFT code's match a calculation with all the electrons."}, "notes": ["A Bader charge is not an oxidation state: in a salt it's usually smaller, and in an alloy it also counts how the atoms share the space.", "Our own script averages the atoms' charges, and gives any maximum of the density on a bond between two like atoms of a non-metal or metalloid to those atoms.", "The remaining notes are on the crystal's structure and ground state.", "The gap in r²SCAN+U may be too narrow, but a U on Mo or W can also open a gap in a crystal that is really a metal.", "r²SCAN+U can choose the wrong magnetic order, or give one to a crystal that really has none."], "caution": "The crystal's structure or ground state is in some doubt; see the notes after the results.", "values": {"mean_charges_e": {"Cs": 0.95, "K": 0.91, "Mo": 2.18, "F": -0.78}, "mean_basin_volumes_Å3": {"Cs": 39.5, "K": 19.8, "Mo": 13.0, "F": 16.6}}, "structure": {"cell": {"a": 7.824, "c": 19.1}, "sites": [["Cs", "6c", 0, 0, 0.3808], ["K", "3a", 0, 0, 0], ["Mo", "9d", 0.5, 0, 0.5], ["F", "18h", 0.1324, 0.8676, 0.1542], ["F", "18h", 0.1538, 0.8462, 0.7277]], "relaxed_in": "r²SCAN+U (U = 2.7 eV on Mo)", "starting_structure": "a calculated one from the Alexandria database"}, "ground_state": {"method": "r²SCAN+U", "program": "our DFT code", "energy_above_hull_meV_per_atom": 10, "magnetic_order": "ferrimagnetic", "kind_of_order_is_decided_in_this_method": false}, "notes_on_the_results": {"notes": ["The remaining notes are on the crystal's structure and ground state.", "The magnetic order is undecided, since the lowest states are too close to rank with confidence.", "The gap depends on the order: in r²SCAN+U and on the same k-points, another state, with opposed spins and no net moment, has a gap that is 0.33 eV wider."]}, "run_times": {"this_property": ["Our DFT code, r²SCAN+U single point with Bader charges (18 atoms, 128 k-points, spin-polarised): 37 s on 16 vCPUs (Intel Xeon)."]}}